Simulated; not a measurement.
{"formula": "AgSbH2F8", "space_group": "P-1", "property": "Bader charges", "method": {"name": "r²SCAN+rVV10, with Bader's analysis of the density", "program": "our DFT code", "known_error": "In our tests on over 100 crystals, our DFT code's and VASP's mean charges of an element differed by 0.01 e in the median, and by about 0.3 e at most, in perchlorates, where our DFT code's match a calculation with all the electrons."}, "notes": ["Sites are numbered by element in the order of the structure's list, and are given only where an element's atoms differ by 0.05 e or more.", "A Bader charge is not an oxidation state: in a salt it's usually smaller, and in an alloy it also counts how the atoms share the space.", "Our own script averages the atoms' charges, and gives any maximum of the density on a bond between two like atoms of a non-metal or metalloid to those atoms.", "The values leave out spin–orbit coupling.", "The remaining notes are on the crystal's structure and ground state.", "r²SCAN+rVV10 puts Cu's and Ag's filled d levels too high, so such a compound's gap is typically 1 to 2 eV too narrow, and can close."], "structure": {"cell": {"a": 4.707, "b": 4.752, "c": 7.098, "alpha": 90.98, "beta": 94.48, "gamma": 108.4}, "sites": [["Ag", "1a", 0, 0, 0], ["Sb", "1b", 0, 0, 0.5], ["H", "2i", 0.3255, 0.5833, 0.8235], ["F", "2i", 0.2157, 0.2269, 0.3085], ["F", "2i", 0.2475, 0.7595, 0.5079], ["F", "2i", 0.2527, 0.2499, 0.7027], ["F", "2i", 0.335, 0.6992, 0.9348]], "relaxed_in": "r²SCAN+rVV10", "starting_structure": "a calculated one from the Alexandria database"}, "values": {"mean_charges_e": {"Ag": 0.85, "Sb": 3.4, "H": 0.76, "F": -0.72}, "charges_of_unlike_sites_e": {"F1": -0.71, "F2": -0.7, "F3": -0.72, "F4": -0.75}, "mean_basin_volumes_Å3": {"Ag": 20.1, "Sb": 8.1, "H": 1.1, "F": 14.8}}, "ground_state": {"method": "r²SCAN+rVV10", "program": "our DFT code", "energy_above_hull_meV_per_atom": 40, "magnetic_order": "none"}, "run_times": {"this_property": ["Our DFT code, r²SCAN+rVV10 single point with Bader charges (12 atoms, 280 k-points): 15 s on 16 vCPUs (Intel Xeon)."]}}